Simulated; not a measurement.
{"formula": "Ba2RhIr3Sn4", "space_group": "P-4m2", "property": "relaxed structure and formation energy", "method": {"name": "r²SCAN", "program": "our DFT code", "known_error": "On alloys and other crystals with few anions or none in our tests, it missed measured formation enthalpies by 0.05 eV per atom and volumes by 1.5% on average. Its competing phases and elements may have used any of our builds. Put on one zero, their energies agreed within 0.13 meV per atom in nine of ten, but about one magnetic run in fifty ended in another state."}, "notes": ["A learned potential took the relaxation's first steps, and DFT finished it. No distortion of lower symmetry was looked for, except any that an order of spins or orbitals brings, so the crystal may be unstable against one.", "The values with spin–orbit coupling rest on a further run, with no atom moved. All the others leave it out. In our tests on six compounds, our DFT code and VASP differed by 0.01 eV per atom on average in the coupling's effect on the formation energy.", "The hull is built from a list of measured and predicted phases of these elements, in the same method. Most of those were relaxed by a learned potential and then loosely by DFT, which in a few left the potential's cell as it was.", "In our tests the cohesive energies of 22 transition metals missed by 0.4 eV per atom on average, and a compound carries its elements' errors in proportion.", "The states at the Fermi level are averaged over about 0.1 eV.", "A label such as Ir1 counts that element's sites, in the structure's order.", "The formation energy is relative to bcc Ba, fcc Rh, fcc Ir and grey Sn.", "Our list of phases has no other structure of this formula, so none was compared.", "r²SCAN puts grey tin, the reference for Sn, about 0.1 eV per atom too far below white tin, the metal (against the real difference in Mehl et al., arXiv:2010.07168). So a metal's formation energy can be about 0.1 eV too high for each Sn atom, as our fit to measured intermetallics also finds, with a wide scatter. That changes its energy above the hull only where elemental Sn is a competing phase."], "structure": {"cell": {"a": 4.628, "c": 10.881}, "sites": [["Ba", "2g", 0, 0.5, 0.2457], ["Rh", "1a", 0, 0, 0], ["Ir", "1b", 0.5, 0.5, 0], ["Ir", "2g", 0, 0.5, 0.6276], ["Sn", "1c", 0.5, 0.5, 0.5], ["Sn", "1d", 0, 0, 0.5], ["Sn", "2g", 0, 0.5, 0.8772]], "relaxed_in": "r²SCAN", "before_relaxation": {"source": "a calculated one from the Alexandria database", "space_group": "P-4m2", "cell": {"a": 4.687, "c": 10.867}, "sites": [["Ba", "2g", 0, 0.5, 0.2446], ["Rh", "1a", 0, 0, 0], ["Ir", "1b", 0.5, 0.5, 0], ["Ir", "2g", 0, 0.5, 0.6266], ["Sn", "1c", 0.5, 0.5, 0.5], ["Sn", "1d", 0, 0, 0.5], ["Sn", "2g", 0, 0.5, 0.8773]]}}, "values": {"formation_energy_eV_per_atom": -0.533, "energy_above_hull_meV_per_atom": 6, "cohesive_energy_eV_per_atom": 4.93, "band_gap_eV": 0.0, "states_at_fermi_level_per_eV_per_atom": 0.65, "unenhanced_sommerfeld_coefficient_mJ_per_K2_per_mol_of_atoms": 1.53, "density_g_per_cm3": 10.18, "volume_Å3_per_atom": 23.31, "magnetic_order": "none", "formation_energy_with_spin_orbit_eV_per_atom": -0.52, "band_gap_with_spin_orbit_eV": 0.0, "states_at_fermi_level_with_spin_orbit_per_eV_per_atom": 0.62, "dimensions_of_bonding": 3, "is_polar": false, "nearest_neighbours_Å": {"Ir–Sn": 2.67, "Rh–Sn": 2.67, "Ba–Sn": 3.54}, "neighbours": {"Ba": "8 Sn (4 at 3.54 and 4 at 3.61 Å), 2 Rh at 3.54 Å and 6 Ir (2 at 3.54 and 4 at 3.55 Å) [1 more Sn at 4.01 Å]", "Rh": "4 Sn at 2.67 Å, 4 Ir at 3.27 Å and 4 Ba at 3.54 Å", "Ir1": "4 Sn at 2.67 Å, 4 Rh at 3.27 Å and 4 Ba at 3.54 Å", "Ir2": "5 Sn (4 at 2.70 and 1 at 2.72 Å) and 4 Ba at 3.55 Å", "Sn1 and Sn2": "4 Ir at 2.70 Å, 4 Sn at 3.27 Å and 4 Ba at 3.61 Å [distorted cuboctahedron]", "Sn3": "2 Rh at 2.67 Å, 3 Ir (2 at 2.67 and 1 at 2.72 Å) and 4 Ba at 3.54 Å [1 more Ba at 4.01 Å]"}, "lowest_mixture_of_other_formulas": [{"formula": "Ba2Ir4Sn5", "space_group": "Cmcm", "share_of_atoms": 0.66, "formation_energy_eV_per_atom": -0.516, "structure_is_by_analogy": true}, {"formula": "BaRh2Sn2", "space_group": "I4/mmm", "share_of_atoms": 0.25, "formation_energy_eV_per_atom": -0.663, "structure_is_by_analogy": true}, {"formula": "BaIr2", "space_group": "P4_332", "share_of_atoms": 0.09, "formation_energy_eV_per_atom": -0.362, "structure_is_by_analogy": true}], "energy_above_that_mixture_meV_per_atom": 6}, "repeats": [{"of": "relaxation and ground state", "report": ["VASP relaxed Ba₂RhIr₃Sn₄ again in r²SCAN, from our DFT code's structure but with its own starting spins, with VASP's own PAW files and energies of the elements. Our DFT code's values are in brackets.", "It has space group P-4m2, with a = 4.633 Å (4.628 Å), c = 10.875 Å (10.881 Å), and no atom shifted by more than 0.003 Å within the cell.", "Formation energy: −0.531 eV per atom (−0.533).", "Volume: 23.34 Å³ per atom (23.31).", "Gap: 0.00 eV (0.00)."], "run_times": {"this_calculation": ["The learned potential PET-OMat, finite-difference Hessian to precondition DFT's relaxation (10 atoms): 10 s on 4 vCPUs (AMD EPYC)."]}}], "notes_on_the_results": {"notes": ["No lower state came from starting with parallel or opposed spins."]}, "run_times": {"relaxation_and_ground_state": ["The learned potential PET-MAD, first guess at the structure, which DFT may not use (10 atoms): 14 s on 4 vCPUs (AMD EPYC).", "Our DFT code, r²SCAN single point, 8 runs: from 13 s (10 atoms, 128 k-points, light settings) to 61 s (20 atoms, 64 k-points, spin-polarised, light settings) on 4 vCPUs (AMD EPYC), summing to 4.3 min.", "Our DFT code, r²SCAN single point (20 atoms, 64 k-points, spin-polarised, light settings): 23 s on 16 vCPUs (AMD EPYC).", "Our DFT code, r²SCAN relaxation (10 atoms, 192 k-points, 6 steps): 16 s on 16 vCPUs (AMD EPYC).", "Our DFT code, r²SCAN single point with band energies (10 atoms, 196 k-points, bands at 111 k-points): 22 s on 16 vCPUs (AMD EPYC).", "Our DFT code, r²SCAN single point with density of states (10 atoms, 147 k-points, 1,176-point k-mesh for the density of states): 17 s on 16 vCPUs (AMD EPYC).", "Our DFT code, r²SCAN+SOC single point with density of states (10 atoms, 147 k-points, 1,176-point k-mesh for the density of states): 48 s on 16 vCPUs (AMD EPYC).", "Together these used 52 vCPU-minutes."]}}